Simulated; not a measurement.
{"formula": "AgScZrS4", "space_group": "Imma", "property": "relaxed structure and formation energy", "method": {"name": "r²SCAN", "program": "dft", "known_error": "On compounds other than oxides and halides in our tests, it missed measured formation enthalpies by 0.06 eV per atom and volumes by 1.6% on average. Its competing phases and elements may have used any of our builds. Put on one zero, their energies agreed within 0.13 meV per atom in nine of ten, but about one magnetic run in fifty ended in another state."}, "notes": ["A learned potential took the relaxation's first steps, and DFT finished it. No distortion of lower symmetry was looked for, except any that an order of spins or orbitals brings, so the crystal may be unstable against one.", "The hull is built from a list of measured and predicted phases of these elements, in the same method. Most of those were relaxed by a learned potential and then loosely by DFT, which in a few left the potential's cell as it was.", "In our tests the cohesive energies of 22 transition metals missed by 0.4 eV per atom on average, and a compound carries its elements' errors in proportion.", "A label such as S1 counts that element's sites, in the structure's order.", "Our list of phases has no other structure of this formula, so none was compared.", "r²SCAN puts Cu's and Ag's filled d levels too high, so such a compound's gap is typically 0.6 to 1.1 eV too narrow, and can close."], "structure": {"cell": {"a": 7.589, "b": 7.593, "c": 10.738}, "sites": [["Ag", "4e", 0, 0.25, 0.6203], ["Sc", "4a", 0, 0, 0], ["Zr", "4c", 0.25, 0.25, 0.25], ["S", "8h", 0, 0.019, 0.2426], ["S", "8i", 0.2299, 0.25, 0.0121]], "relaxed_in": "r²SCAN", "before_relaxation": {"source": "a calculated one from the Alexandria database", "space_group": "Imma", "cell": {"a": 7.611, "b": 7.641, "c": 10.78}, "sites": [["Ag", "4e", 0, 0.25, 0.6207], ["Sc", "4a", 0, 0, 0], ["Zr", "4c", 0.25, 0.25, 0.25], ["S", "8h", 0, 0.019, 0.2424], ["S", "8i", 0.2292, 0.25, 0.0119]]}}, "values": {"formation_energy_eV_per_atom": -1.62, "energy_above_hull_meV_per_atom": 0, "cohesive_energy_eV_per_atom": 5.11, "band_gap_eV": 0.83, "gap_is_direct": true, "least_direct_gap_eV": 0.83, "density_g_per_cm3": 4.0, "volume_Å3_per_atom": 22.1, "magnetic_order": "none", "dimensions_of_bonding": 3, "is_polar": false, "nearest_neighbours_Å": {"Ag–S": 2.49, "Zr–S": 2.56, "Sc–S": 2.58}, "neighbours": {"Ag": "4 S (2 at 2.49 and 2 at 2.52 Å) [AgS₄ tetrahedron]", "Sc": "6 S (4 at 2.58 and 2 at 2.61 Å) [ScS₆ octahedron, angles 85 to 95°]", "Zr": "6 S (2 at 2.56 and 4 at 2.59 Å) [ZrS₆ octahedron, angles 85 to 95°]", "S1": "1 Ag at 2.52 Å, 2 Zr at 2.59 Å and 1 Sc at 2.61 Å", "S2": "1 Ag at 2.49 Å, 1 Zr at 2.56 Å and 2 Sc at 2.58 Å"}, "shortest_distances_of_other_pairs_Å": {"Zr–Zr": 3.79, "Sc–Zr": 3.8, "Sc–Sc": 3.8}, "lowest_mixture_of_other_formulas": [{"formula": "AgScS2", "space_group": "R3m", "share_of_atoms": 0.571, "formation_energy_eV_per_atom": -1.428, "structure_is_from": "the Materials Project"}, {"formula": "ZrS2", "space_group": "P-3m1", "share_of_atoms": 0.429, "formation_energy_eV_per_atom": -1.793, "structure_is_from": "the Materials Project"}], "energy_above_that_mixture_meV_per_atom": -36}, "notes_on_the_results": {"notes": ["Through its 4 S, Ag shares corners with 6 Sc and 6 Zr. Through its 6 S, Sc shares edges with 2 Sc and 4 Zr, and corners with 6 Ag. Through its 6 S, Zr shares edges with 4 Sc and 2 Zr, and corners with 6 Ag.", "The formation energy is relative to fcc Ag, hcp Sc (ferromagnetic in r²SCAN, unlike the real metal; the moments lower that metal by about 40 meV per Sc atom), ω-Zr (lower in r²SCAN than its usual form) and orthorhombic S₈.", "The relaxed crystal is itself among the listed phases, one from Alexandria.", "No moments survive from a start with parallel spins.", "The band gap is direct, at Γ."]}, "run_times": {"relaxation_and_ground_state": ["The learned potential PET-MAD, first guess at the structure, which DFT may not use (14 atoms): 18 s on 4 vCPUs (AMD EPYC).", "r²SCAN single point, 3 runs (14 atoms): from 12 s (5×5×5 k-mesh) to 16 s (128 k-points) on 4 vCPUs (AMD EPYC), summing to 42 s.", "r²SCAN relaxation (14 atoms, 72 k-points, 5 steps): 11 s on 16 vCPUs (AMD EPYC).", "r²SCAN single point with band energies (14 atoms, 4×4×4 k-mesh, bands at 92 k-points): 10 s on 16 vCPUs (AMD EPYC).", "r²SCAN single point with band energies (14 atoms, 4×4×4 k-mesh, bands at 4 k-points): 11 s on 4 vCPUs (AMD EPYC).", "Together these used 10 vCPU-minutes."]}}